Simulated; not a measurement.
{"material": "Au(111) on WO₂(100) (tugarinovite structure)", "family": "metal films on metallic oxides", "design": {"metal": "Au(111)", "substrate": "WO2(100)"}, "interface": "Au(111) on WO₂(100) (tugarinovite structure)", "metal_structure": "fcc", "model": "A clean film on a clean face, at 0 K. It is strained to a common cell with at least six of its atoms to a layer, and never to a smaller one or a multiple of that, even where the two lattices match, so it usually meets the face at many different sites. The work of adhesion is the work to part them, or twice the metal's surface energy if that is less. The contact angle follows from it by the Young–Dupré equation.", "method": "r²SCAN+rVV10 with PAW at 450 eV, in the DFT code. The learned potential PET-MAD searched for the face's reconstruction and the film's placing, and DFT relaxed the lowest that it found, with the ceramic's lower half held and the film's outer layers rigid. There is no dipole correction. Each material's crystal and surface energy, and an insulator's band edges, were calculated once beforehand, and aren't among this design's timed runs.", "check_against_measurements": {"summary": "No measurement of wetting was found for these crystals, so the values are unchecked. On insulating oxides and halides, the same method's changes were 0.73 J/m² off, against 0.84 for predicting none.", "properties": {}}, "known_limit": "There is no Hubbard U, and no spin unless the metal is a magnet, so the oxide's metal ions at the cut face may be poorly described.", "work_of_adhesion_J_per_m2": 1.26, "work_to_part_J_per_m2": 1.26, "work_to_part_before_sides_relax_J_per_m2": 1.82, "work_to_part_by_PET_MAD_J_per_m2": 0.87, "given_back_as_sides_relax_J_per_m2": {"film": 0.19, "ceramic": 0.37}, "contact_angle_degrees": 88, "metal_surface_energy_J_per_m2": 1.22, "ceramic_surface_energy_mean_of_both_faces_J_per_m2": 1.91, "first_layer_above_highest_ceramic_atom_angstrom": 2.25, "first_layer_to_nearest_ceramic_atom": {"Au–O": {"least_angstrom": 2.49, "mean_angstrom": 2.85, "film_atoms": 15, "film_atoms_near_the_least": 6, "near_means_within_angstrom": 0.35}, "Au–W": {"least_angstrom": 2.75, "mean_angstrom": 3.12, "film_atoms": 15, "film_atoms_near_the_least": 8, "near_means_within_angstrom": 0.35}}, "in_the_top_angstrom_of_a_cell_of_the_bare_face": "2 O and 2 W", "area_angstrom2": 110.9, "film_principal_strains": [0.0458, -0.0289], "angle_as_laid_between_film_shortest_in_plane_bond_and_face_shortest_repeat_degrees": 7.3, "k_mesh": [4, 2, 1], "crystals": ["WO₂ is indexed in P21/c, with a = 5.550 Å, b = 4.898 Å, c = 5.660 Å, β = 120.7°, as DFT relaxed it. It started from the Crystallography Open Database's entry 1548686, which PET-MAD relaxed first."], "structure_relaxed_by_PET_MAD": {"cell_angstrom": [[4.898, 5.66, 0.0], [-9.797, 11.32, 0.0], [0.0, 0.0, 28.845]], "elements": ["O", "O", "O", "O", "O", "O", "O", "O", "W", "W", "W", "W", "W", "W", "W", "W", "O", "O", "O", "O", "O", "O", "O", "O", "O", "O", "O", "O", "O", "O", "O", "O", "W", "W", "W", "W", "W", "W", "W", "W", "O", "O", "O", "O", "O", "O", "O", "O", "O", "O", "O", "O", "O", "O", "O", "O", "W", "W", "W", "W", "W", "W", "W", "W", "O", "O", "O", "O", "O", "O", "O", "O", "O", "O", "O", "O", "O", "O", "O", "O", "W", "W", "W", "W", "W", "W", "W", "W", "O", "O", "O", "O", "O", "O", "O", "O", "Au", "Au", "Au", "Au", "Au", "Au", "Au", "Au", "Au", "Au", "Au", "Au", "Au", "Au", "Au", "Au", "Au", "Au", "Au", "Au", "Au", "Au", "Au", "Au", "Au", "Au", "Au", "Au", "Au", "Au", "Au", "Au", "Au", "Au", "Au", "Au", "Au", "Au", "Au", "Au", "Au", "Au", "Au", "Au", "Au", "Au", "Au", "Au", "Au", "Au", "Au", "Au", "Au", "Au", "Au", "Au", "Au", "Au", "Au", "Au"], "positions_angstrom": [[-1.334, 10.649, 5.501], [-6.232, 10.649, 5.501], [3.564, 4.989, 5.501], [-1.334, 4.989, 5.501], [-1.116, 7.819, 5.5], [-6.015, 7.819, 5.5], [-6.015, 13.479, 5.5], [-1.116, 2.159, 5.5], [-0.146, 6.212, 6.256], [-5.044, 6.212, 6.256], [-5.044, 11.872, 6.256], [-0.146, 0.552, 6.256], [-2.304, 9.043, 6.255], [-7.203, 9.043, 6.255], [2.594, 3.383, 6.255], [-2.304, 3.383, 6.255], [-3.549, 7.511, 6.683], [-3.549, 13.171, 6.683], [1.35, 1.851, 6.683], [1.35, 7.511, 6.683], [-3.8, 10.34, 6.681], [-8.698, 10.34, 6.681], [1.099, 4.68, 6.681], [-3.8, 4.68, 6.681], [-1.368, 9.509, 7.868], [-6.266, 9.509, 7.868], [-6.266, 15.168, 7.868], [-1.368, 3.849, 7.868], [-1.082, 6.678, 7.869], [-1.082, 12.338, 7.869], [-5.981, 12.338, 7.869], [3.816, 6.678, 7.869], [-2.514, 7.92, 8.403], [-2.514, 13.58, 8.403], [-7.413, 13.58, 8.403], [2.384, 7.92, 8.403], [-4.834, 10.75, 8.404], [-4.834, 16.41, 8.404], [0.064, 5.09, 8.404], [0.064, 10.75, 8.404], [-3.93, 9.081, 9.163], [-3.93, 14.741, 9.163], [0.968, 3.421, 9.163], [0.968, 9.081, 9.163], [-3.418, 6.251, 9.163], [-3.418, 11.911, 9.163], [-8.316, 11.911, 9.163], [1.481, 6.251, 9.163], [-1.48, 7.926, 10.2], [-6.388, 7.903, 10.192], [-6.386, 13.578, 10.198], [-1.489, 2.255, 10.202], [-0.959, 10.745, 10.2], [-5.864, 10.747, 10.198], [3.932, 5.088, 10.195], [-0.959, 5.087, 10.203], [-0.031, 9.058, 11.02], [-4.954, 9.03, 11.0], [-4.941, 14.715, 11.003], [-0.06, 3.385, 11.014], [-2.392, 6.232, 11.013], [-2.41, 11.863, 11.0], [-7.294, 11.878, 11.014], [2.494, 6.215, 11.007], [-3.838, 7.462, 11.48], [-3.833, 13.124, 11.472], [1.059, 1.806, 11.494], [1.073, 7.476, 11.494], [-3.519, 10.282, 11.474], [-8.412, 10.303, 11.478], [1.384, 4.629, 11.494], [-3.498, 4.647, 11.486], [-1.339, 6.681, 12.616], [-1.38, 12.286, 12.631], [-6.251, 12.317, 12.631], [3.552, 6.619, 12.621], [-1.085, 9.487, 12.642], [-6.003, 9.474, 12.59], [-5.988, 15.115, 12.646], [-1.076, 3.824, 12.664], [-2.568, 10.716, 13.236], [-7.422, 10.736, 13.257], [2.34, 5.062, 13.236], [-2.516, 5.122, 13.25], [-4.845, 7.899, 13.236], [-4.775, 13.563, 13.229], [0.102, 2.222, 13.243], [0.119, 7.94, 13.266], [-3.545, 9.126, 13.772], [-3.492, 14.787, 13.758], [1.363, 3.471, 13.763], [1.426, 9.161, 13.761], [-3.866, 6.304, 13.758], [-3.849, 11.952, 13.751], [-8.702, 11.961, 13.764], [1.097, 6.33, 13.776], [-5.789, 18.557, 15.826], [-1.769, 21.628, 15.904], [-3.004, 18.693, 16.398], [-7.589, 20.636, 16.303], [-3.691, 23.638, 16.373], [-4.656, 20.984, 16.306], [-9.245, 22.917, 16.316], [-5.568, 25.682, 15.878], [-6.455, 23.073, 15.756], [-10.982, 25.101, 15.687], [-6.995, 28.105, 15.922], [-8.338, 25.682, 16.345], [-13.691, 27.29, 16.394], [-10.167, 30.549, 15.928], [-11.043, 27.845, 15.691], [-4.359, 19.322, 18.684], [-5.351, 16.683, 18.612], [-1.31, 19.656, 18.6], [-6.261, 21.674, 18.622], [-7.22, 18.973, 18.622], [-3.289, 21.945, 18.617], [-8.169, 23.945, 18.638], [-9.206, 21.257, 18.6], [-5.321, 24.304, 18.565], [-10.179, 26.204, 18.467], [-11.146, 23.583, 18.52], [-7.193, 26.629, 18.634], [-12.067, 28.318, 18.596], [-13.092, 25.619, 18.529], [-9.129, 28.718, 17.856], [-2.944, 20.348, 20.977], [-3.923, 17.707, 20.977], [-4.903, 15.065, 20.977], [-4.903, 22.612, 20.977], [-5.883, 19.971, 20.977], [-6.862, 17.329, 20.977], [-6.862, 24.876, 20.977], [-7.842, 22.235, 20.977], [-8.822, 19.593, 20.977], [-8.822, 27.14, 20.977], [-9.801, 24.499, 20.977], [-10.781, 21.857, 20.977], [-10.781, 29.404, 20.977], [-11.761, 26.763, 20.977], [-12.74, 24.121, 20.977], [-5.556, 18.336, 23.345], [-1.637, 21.354, 23.345], [-2.617, 18.713, 23.345], [-7.515, 20.6, 23.345], [-3.597, 23.618, 23.345], [-4.576, 20.977, 23.345], [-9.475, 22.864, 23.345], [-5.556, 25.882, 23.345], [-6.536, 23.241, 23.345], [-11.434, 25.128, 23.345], [-7.515, 28.146, 23.345], [-8.495, 25.505, 23.345], [-13.394, 27.392, 23.345], [-9.475, 30.41, 23.345], [-10.454, 27.769, 23.345]]}, "structure_relaxed_by_DFT": {"cell_angstrom": [[4.898, 5.66, 0.0], [-9.797, 11.32, 0.0], [0.0, 0.0, 28.845]], "elements": ["O", "O", "O", "O", "O", "O", "O", "O", "W", "W", "W", "W", "W", "W", "W", "W", "O", "O", "O", "O", "O", "O", "O", "O", "O", "O", "O", "O", "O", "O", "O", "O", "W", "W", "W", "W", "W", "W", "W", "W", "O", "O", "O", "O", "O", "O", "O", "O", "O", "O", "O", "O", "O", "O", "O", "O", "W", "W", "W", "W", "W", "W", "W", "W", "O", "O", "O", "O", "O", "O", "O", "O", "O", "O", "O", "O", "O", "O", "O", "O", "W", "W", "W", "W", "W", "W", "W", "W", "O", "O", "O", "O", "O", "O", "O", "O", "Au", "Au", "Au", "Au", "Au", "Au", "Au", "Au", "Au", "Au", "Au", "Au", "Au", "Au", "Au", "Au", "Au", "Au", "Au", "Au", "Au", "Au", "Au", "Au", "Au", "Au", "Au", "Au", "Au", "Au", "Au", "Au", "Au", "Au", "Au", "Au", "Au", "Au", "Au", "Au", "Au", "Au", "Au", "Au", "Au", "Au", "Au", "Au", "Au", "Au", "Au", "Au", "Au", "Au", "Au", "Au", "Au", "Au", "Au", "Au"], "positions_angstrom": [[-1.334, 10.649, 5.501], [-6.232, 10.649, 5.501], [3.564, 4.989, 5.501], [-1.334, 4.989, 5.501], [-1.116, 7.819, 5.5], [-6.015, 7.819, 5.5], [-6.015, 13.479, 5.5], [-1.116, 2.159, 5.5], [-0.146, 6.212, 6.256], [-5.044, 6.212, 6.256], [-5.044, 11.872, 6.256], [-0.146, 0.552, 6.256], [-2.304, 9.043, 6.255], [-7.203, 9.043, 6.255], [2.594, 3.383, 6.255], [-2.304, 3.383, 6.255], [-3.549, 7.511, 6.683], [-3.549, 13.171, 6.683], [1.35, 1.851, 6.683], [1.35, 7.511, 6.683], [-3.8, 10.34, 6.681], [-8.698, 10.34, 6.681], [1.099, 4.68, 6.681], [-3.8, 4.68, 6.681], [-1.368, 9.509, 7.868], [-6.266, 9.509, 7.868], [-6.266, 15.168, 7.868], [-1.368, 3.849, 7.868], [-1.082, 6.678, 7.869], [-1.082, 12.338, 7.869], [-5.981, 12.338, 7.869], [3.816, 6.678, 7.869], [-2.514, 7.92, 8.403], [-2.514, 13.58, 8.403], [-7.413, 13.58, 8.403], [2.384, 7.92, 8.403], [-4.834, 10.75, 8.404], [-4.834, 16.41, 8.404], [0.064, 5.09, 8.404], [0.064, 10.75, 8.404], [-3.93, 9.081, 9.163], [-3.93, 14.741, 9.163], [0.968, 3.421, 9.163], [0.968, 9.081, 9.163], [-3.418, 6.251, 9.163], [-3.418, 11.911, 9.163], [-8.316, 11.911, 9.163], [1.481, 6.251, 9.163], [-1.488, 7.943, 10.212], [-6.396, 7.922, 10.202], [-6.388, 13.601, 10.21], [-1.494, 2.274, 10.212], [-0.961, 10.761, 10.208], [-5.856, 10.766, 10.205], [3.939, 5.106, 10.207], [-0.955, 5.103, 10.213], [-0.036, 9.074, 11.003], [-4.953, 9.051, 10.985], [-4.936, 14.736, 10.995], [-0.058, 3.403, 10.999], [-2.403, 6.248, 10.999], [-2.414, 11.884, 10.986], [-7.292, 11.899, 10.995], [2.492, 6.231, 10.993], [-3.855, 7.462, 11.491], [-3.843, 13.129, 11.493], [1.048, 1.807, 11.502], [1.064, 7.476, 11.501], [-3.513, 10.286, 11.494], [-8.393, 10.307, 11.492], [1.391, 4.635, 11.505], [-3.501, 4.648, 11.497], [-1.374, 6.698, 12.63], [-1.404, 12.311, 12.623], [-6.271, 12.339, 12.627], [3.523, 6.65, 12.622], [-1.066, 9.512, 12.645], [-5.979, 9.497, 12.594], [-5.959, 15.153, 12.641], [-1.057, 3.842, 12.659], [-2.563, 10.736, 13.218], [-7.409, 10.75, 13.243], [2.35, 5.077, 13.223], [-2.528, 5.127, 13.218], [-4.851, 7.917, 13.218], [-4.779, 13.582, 13.227], [0.093, 2.236, 13.229], [0.103, 7.944, 13.231], [-3.513, 9.082, 13.769], [-3.456, 14.752, 13.756], [1.401, 3.427, 13.748], [1.45, 9.114, 13.746], [-3.91, 6.26, 13.747], [-3.881, 11.913, 13.747], [-8.732, 11.918, 13.746], [1.05, 6.283, 13.758], [-5.807, 18.452, 15.8], [-1.802, 21.522, 15.916], [-3.0, 18.655, 16.257], [-7.586, 20.6, 16.178], [-3.712, 23.598, 16.265], [-4.713, 20.937, 16.174], [-9.316, 22.847, 16.17], [-5.574, 25.716, 15.885], [-6.494, 23.11, 15.798], [-11.101, 25.053, 15.693], [-7.119, 28.092, 15.975], [-8.399, 25.61, 16.221], [-13.684, 27.244, 16.25], [-10.12, 30.47, 15.943], [-10.975, 27.798, 15.699], [-4.365, 19.306, 18.518], [-5.32, 16.692, 18.47], [-1.334, 19.689, 18.5], [-6.267, 21.67, 18.482], [-7.233, 18.959, 18.49], [-3.29, 21.911, 18.47], [-8.189, 23.918, 18.481], [-9.215, 21.243, 18.462], [-5.328, 24.299, 18.448], [-10.19, 26.183, 18.362], [-11.155, 23.579, 18.434], [-7.215, 26.601, 18.492], [-12.07, 28.328, 18.459], [-13.087, 25.64, 18.399], [-9.164, 28.728, 18.038], [-2.913, 20.358, 20.788], [-3.893, 17.717, 20.788], [-4.873, 15.076, 20.788], [-4.873, 22.622, 20.788], [-5.852, 19.981, 20.788], [-6.832, 17.34, 20.788], [-6.832, 24.886, 20.788], [-7.812, 22.245, 20.788], [-8.791, 19.604, 20.788], [-8.791, 27.15, 20.788], [-9.771, 24.509, 20.788], [-10.751, 21.868, 20.788], [-10.751, 29.414, 20.788], [-11.73, 26.773, 20.788], [-12.71, 24.132, 20.788], [-5.526, 18.346, 23.156], [-1.607, 21.364, 23.156], [-2.587, 18.723, 23.156], [-7.485, 20.61, 23.156], [-3.566, 23.628, 23.156], [-4.546, 20.987, 23.156], [-9.444, 22.874, 23.156], [-5.526, 25.892, 23.156], [-6.505, 23.251, 23.156], [-11.404, 25.138, 23.156], [-7.485, 28.156, 23.156], [-8.465, 25.515, 23.156], [-13.363, 27.402, 23.156], [-9.444, 30.42, 23.156], [-10.424, 27.779, 23.156]]}, "run_times": ["search of a film's placings with PET-MAD (156 atoms): 170 s on 16 vCPUs (AMD EPYC).", "r²SCAN+rVV10 relaxation of a slab, 5 runs (60 to 156 atoms): 67 to 754 s each on 16 vCPUs (AMD EPYC, Intel Xeon)."]}